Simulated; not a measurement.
{"material": "amorphous Ga₀.₆Y₀.₄O₁.₅ on SiGe", "family": "amorphous insulators on silicon, germanium and other cubic channels", "design": {"channel": "SiGe", "host": "Ga", "guest": "Y", "share": 0.4, "nitrogen": 0}, "what": "one periodic stack of amorphous Ga₀.₆Y₀.₄O₁.₅ and SiGe(001), with two interfaces", "formula": "Ga31Y21Ge44O94Si44", "method": "A stack is periodic, with two abrupt interfaces on SiGe(001), and has no native oxide, interlayer, hydrogen or fixed charge. The insulator has just enough extra anions to take the electrons of the faces' cut bonds. The channel is an unstrained, ordered cell of eight atoms, and not a random alloy. The insulator was melted and quenched between the faces by the learned potential PET-MAD, with every mass set to 25 u, under restraints that keep the channel whole, its back bonds free of anions, the anions apart and the film unpolarised. Then r²SCAN relaxed it for up to about eight steps at one k-point, with the channel's inner planes held, and lined up the two sides by the potentials at their atoms. The insulator's edges are medians over 6 cells of the glass alone, which PET-MAD quenched and r²SCAN relaxed. They are from PBE0 with 1/ε∞ of exact exchange, in one snapshot of PET-MAD's zero-point and 300 K vibrations. The channel's edges are HSE06's at r²SCAN's lattice, with the valence edge raised as spin–orbit coupling raises r²SCAN's. The code is our DFT code, but for the channel's lattice and spin–orbit shift and the glass's ε∞, which are VASP's.", "check_against_measurements": {"summary": "This method failed its check, against internal photoemission from one group on 12 channels and photoemission from seven groups on silicon. Between channels, a change in the insulator's conduction edge over the channel's valence edge was 0.68 eV off (root mean square), where 0.5 was allowed and predicting no change gives 0.70. A change of insulator was 0.69 eV off for electrons, against 0.64, and 0.87 for holes, against 0.92. Without silica, both were about twice as far off as predicting no change. Against internal photoemission, the conduction edges of insulators other than silica lay 0.5 eV too low on silicon, on average, and 0.5 eV too high on germanium. Barriers for holes were 0.7 eV too high on average, and Al₂O₃'s and HfO₂'s on silicon 0.9 to 2.3 eV too high. Nine of the alloy channels weren't compared, SiGe among them. The channel's gap, which the barrier for electrons subtracts, is unchecked, as are the density, the permittivity and the bonds.", "properties": {}}, "caveats": ["The potential feels no long-range field, and it sets where the ions near the interface end up, and so the interface's dipole. Melting eight pairs again in r²SCAN moved their mean barriers by up to 0.7 eV, and the standard errors leave that out.", "A stack has a gap if r²SCAN gives it over 0.3 eV at its one k-point. The others are averaged in, and the mean is unsound if they are the majority.", "By our own rule, a cell is partly crystallised if its cations' strongest Bragg peak is over half a perfect crystal's. Glassy ones have 0.15 to 0.4 of it, and some lie between.", "The hybrid's gaps of these glasses can miss those of real films by about 2 eV either way. Silica's is 9.9 eV against a measured 8.9 (Afanas'ev and Stesmans, 2000)."], "this_stack": {"electron_barrier_ev": 0.588, "hole_barrier_ev": 3.84, "r2scan_gap_at_one_k_point_ev": 0.916}, "mean_of_all_stacks": {"electron_barrier_ev": 0.778, "hole_barrier_ev": 3.65, "percent_with_a_gap": 100.0}, "partly_crystallised": false, "strongest_bragg_peak_of_the_cations": 0.163, "mean_atom_of_the_channel_faces": {"bonds_to_insulator_anions": 2.062, "bonds_to_insulator_cations": 0.0, "bonds_along_the_face": 0.0, "share_with_under_four_bonds": 0.0}, "largest_force_left_ev_angstrom": 0.103, "quench_ps": 14.1, "structure_from_learned_potential": {"lattice_angstrom": [[11.106, 0.0, 0.0], [0.0, 11.106, 0.0], [0.0, 0.0, 31.895]], "sites_fractional": [["Si", 0.0272, 0.0147, 0.4376], ["Ge", 0.2336, 0.2288, 0.4378], ["Si", 0.0475, 0.529, 0.4389], ["Ge", 0.2485, 0.7535, 0.4394], ["Si", 0.5355, 0.0441, 0.4411], ["Ge", 0.7485, 0.2569, 0.4356], ["Si", 0.536, 0.5031, 0.4366], ["Ge", 0.7365, 0.7214, 0.4333], ["Si", 0.1296, 0.3791, 0.3939], ["Ge", 0.3874, 0.128, 0.3941], ["Si", 0.128, 0.8803, 0.3921], ["Ge", 0.3917, 0.6271, 0.398], ["Si", 0.6288, 0.3777, 0.3879], ["Ge", 0.8901, 0.129, 0.3949], ["Si", 0.6197, 0.8814, 0.3975], ["Ge", 0.8933, 0.6204, 0.3925], ["Si", 0.0065, 0.2551, 0.3494], ["Ge", 0.2539, 0.0043, 0.3493], ["Si", 0.0072, 0.7536, 0.3488], ["Ge", 0.2566, 0.5055, 0.351], ["Si", 0.5038, 0.2514, 0.3478], ["Ge", 0.7514, 0.0033, 0.3519], ["Si", 0.5053, 0.7539, 0.3509], ["Ge", 0.7555, 0.505, 0.3476], ["Si", 0.1223, 0.125, 0.3047], ["Ge", 0.3778, 0.375, 0.3047], ["Si", 0.1223, 0.625, 0.3047], ["Ge", 0.3778, 0.875, 0.3047], ["Si", 0.6223, 0.125, 0.3047], ["Ge", 0.8778, 0.375, 0.3047], ["Si", 0.6223, 0.625, 0.3047], ["Ge", 0.8778, 0.875, 0.3047], ["Si", 0.0027, 0.0, 0.2612], ["Ge", 0.2472, 0.25, 0.2612], ["Si", 0.0027, 0.5, 0.2612], ["Ge", 0.2472, 0.75, 0.2612], ["Si", 0.5027, 0.0, 0.2612], ["Ge", 0.7472, 0.25, 0.2612], ["Si", 0.5027, 0.5, 0.2612], ["Ge", 0.7472, 0.75, 0.2612], ["Si", 0.1223, 0.375, 0.2176], ["Ge", 0.3778, 0.125, 0.2176], ["Si", 0.1223, 0.875, 0.2176], ["Ge", 0.3778, 0.625, 0.2176], ["Si", 0.6223, 0.375, 0.2176], ["Ge", 0.8778, 0.125, 0.2176], ["Si", 0.6223, 0.875, 0.2176], ["Ge", 0.8778, 0.625, 0.2176], ["Si", 0.0027, 0.25, 0.1741], ["Ge", 0.2472, 0.0, 0.1741], ["Si", 0.0027, 0.75, 0.1741], ["Ge", 0.2472, 0.5, 0.1741], ["Si", 0.5027, 0.25, 0.1741], ["Ge", 0.7472, 0.0, 0.1741], ["Si", 0.5027, 0.75, 0.1741], ["Ge", 0.7472, 0.5, 0.1741], ["Si", 0.1223, 0.125, 0.1306], ["Ge", 0.3778, 0.375, 0.1306], ["Si", 0.1223, 0.625, 0.1306], ["Ge", 0.3778, 0.875, 0.1306], ["Si", 0.6223, 0.125, 0.1306], ["Ge", 0.8778, 0.375, 0.1306], ["Si", 0.6223, 0.625, 0.1306], ["Ge", 0.8778, 0.875, 0.1306], ["Si", 0.0034, 0.9997, 0.0863], ["Ge", 0.2499, 0.2459, 0.0874], ["Si", 0.0037, 0.5003, 0.0868], ["Ge", 0.2476, 0.743, 0.0839], ["Si", 0.5067, 0.0002, 0.0896], ["Ge", 0.7431, 0.2507, 0.0852], ["Si", 0.5008, 0.5048, 0.0834], ["Ge", 0.7514, 0.7419, 0.0866], ["Si", 0.1183, 0.3639, 0.0447], ["Ge", 0.3926, 0.1273, 0.0465], ["Si", 0.1183, 0.8706, 0.042], ["Ge", 0.3744, 0.623, 0.0338], ["Si", 0.6239, 0.3814, 0.0393], ["Ge", 0.872, 0.1183, 0.0428], ["Si", 0.6136, 0.8678, 0.0473], ["Ge", 0.9019, 0.6423, 0.0423], ["Si", 0.9799, 0.2582, 0.0008], ["Ge", 0.2738, 0.9897, 0.0065], ["Si", 0.9987, 0.8064, 0.9827], ["Ge", 0.2477, 0.4615, 0.9937], ["Si", 0.4829, 0.2667, 0.9994], ["Ge", 0.7474, 0.9754, 0.0014], ["Si", 0.4853, 0.7824, 0.9967], ["Ge", 0.7851, 0.4949, 0.001], ["Ga", 0.3907, 0.7524, 0.6688], ["O", 0.4739, 0.2054, 0.7407], ["O", 0.3831, 0.8821, 0.981], ["O", 0.1592, 0.5746, 0.5933], ["Y", 0.5529, 0.402, 0.7255], ["Ga", 0.8197, 0.4681, 0.6003], ["O", 0.2494, 0.0619, 0.958], ["O", 0.4083, 0.4684, 0.7739], ["Ga", 0.0158, 0.6574, 0.6049], ["O", 0.6833, 0.5549, 0.7353], ["Ga", 0.7385, 0.999, 0.5898], ["O", 0.6732, 0.6601, 0.8624], ["Ga", 0.1114, 0.6929, 0.9117], ["O", 0.7311, 0.7793, 0.7848], ["O", 0.043, 0.7965, 0.6387], ["O", 0.4853, 0.5289, 0.9323], ["O", 0.9997, 0.6723, 0.7305], ["O", 0.3013, 0.0607, 0.8759], ["O", 0.397, 0.7285, 0.5684], ["O", 0.9973, 0.4754, 0.482], ["Ga", 0.3184, 0.865, 0.5409], ["Y", 0.1885, 0.1969, 0.9123], ["Ga", 0.2112, 0.4523, 0.8804], ["Ga", 0.3061, 0.0911, 0.8199], ["Y", 0.8156, 0.1984, 0.7513], ["O", 0.7849, 0.3058, 0.6052], ["O", 0.016, 0.2016, 0.9556], ["O", 0.4748, 0.0272, 0.4867], ["O", 0.2913, 0.8134, 0.4883], ["O", 0.8009, 0.0782, 0.6367], ["O", 0.7865, 0.5376, 0.9464], ["O", 0.7169, 0.0283, 0.9494], ["O", 0.0982, 0.056, 0.6279], ["O", 0.1275, 0.3304, 0.6168], ["O", 0.1488, 0.0478, 0.798], ["Y", 0.1088, 0.3869, 0.5494], ["O", 0.5299, 0.2303, 0.9521], ["O", 0.869, 0.8425, 0.8919], ["Ga", 0.704, 0.9979, 0.6764], ["O", 0.2708, 0.269, 0.4899], ["Y", 0.0444, 0.225, 0.665], ["O", 0.7688, 0.862, 0.6984], ["O", 0.6364, 0.9242, 0.8533], ["O", 0.5902, 0.9629, 0.6338], ["O", 0.3815, 0.9846, 0.7808], ["O", 0.166, 0.9156, 0.5647], ["Ga", 0.3663, 0.6135, 0.8014], ["O", 0.5788, 0.7545, 0.96], ["O", 0.9121, 0.5571, 0.6381], ["O", 0.6806, 0.1451, 0.7013], ["O", 0.9726, 0.0703, 0.7206], ["Ga", 0.4791, 0.3711, 0.921], ["O", 0.899, 0.0209, 0.5613], ["O", 0.4333, 0.8192, 0.7201], ["O", 0.3952, 0.4689, 0.6093], ["O", 0.7041, 0.556, 0.5718], ["O", 0.5893, 0.3402, 0.6558], ["Y", 0.2706, 0.8995, 0.9123], ["O", 0.3599, 0.373, 0.696], ["O", 0.125, 0.8157, 0.8718], ["Y", 0.8214, 0.536, 0.5091], ["O", 0.7977, 0.7299, 0.4845], ["Ga", 0.4752, 0.3228, 0.6129], ["O", 0.1289, 0.1124, 0.4514], ["O", 0.945, 0.6751, 0.5541], ["O", 0.2693, 0.6511, 0.6719], ["Y", 0.6041, 0.1003, 0.8923], ["O", 0.9672, 0.9465, 0.4758], ["Y", 0.8928, 0.8433, 0.5276], ["Ga", 0.735, 0.3056, 0.847], ["Ga", 0.5122, 0.1048, 0.5358], ["O", 0.6883, 0.045, 0.7745], ["O", 0.3249, 0.8966, 0.6421], ["Ga", 0.1656, 0.9023, 0.6247], ["O", 0.1656, 0.9006, 0.725], ["O", 0.8555, 0.8581, 0.9806], ["O", 0.4982, 0.7102, 0.7952], ["Ga", 0.5615, 0.7755, 0.8442], ["Y", 0.7765, 0.5912, 0.8053], ["O", 0.2879, 0.479, 0.53], ["Y", 0.228, 0.4738, 0.6534], ["Y", 0.9173, 0.4958, 0.7087], ["O", 0.0665, 0.9009, 0.951], ["O", 0.3673, 0.3498, 0.9848], ["O", 0.6683, 0.1089, 0.5534], ["O", 0.9554, 0.2284, 0.801], ["Y", 0.6198, 0.7418, 0.7281], ["O", 0.4658, 0.2646, 0.5549], ["O", 0.8942, 0.373, 0.9862], ["O", 0.1713, 0.431, 0.9441], ["Y", 0.4547, 0.3324, 0.8266], ["Ga", 0.4356, 0.0095, 0.6227], ["Ga", 0.0613, 0.0613, 0.5702], ["O", 0.957, 0.6856, 0.8165], ["O", 0.5907, 0.3232, 0.8788], ["Y", 0.5995, 0.7114, 0.5928], ["Ga", 0.9741, 0.8225, 0.848], ["Ga", 0.7335, 0.2407, 0.655], ["O", 0.0482, 0.0823, 0.8815], ["O", 0.004, 0.6783, 0.9564], ["Ga", 0.3984, 0.6393, 0.9043], ["O", 0.4964, 0.4216, 0.4756], ["O", 0.6635, 0.3247, 0.7926], ["Ga", 0.3046, 0.851, 0.754], ["Ga", 0.7489, 0.9273, 0.8098], ["O", 0.8521, 0.424, 0.857], ["O", 0.9141, 0.4195, 0.5548], ["O", 0.4075, 0.1696, 0.6393], ["O", 0.0763, 0.5592, 0.8825], ["Y", 0.9145, 0.0163, 0.9234], ["O", 0.0433, 0.2021, 0.5432], ["O", 0.5478, 0.7043, 0.6576], ["O", 0.4161, 0.992, 0.5651], ["O", 0.3377, 0.5498, 0.8555], ["O", 0.0874, 0.3371, 0.8693], ["Ga", 0.3717, 0.2048, 0.6947], ["O", 0.7792, 0.3236, 0.4856], ["O", 0.2111, 0.1762, 0.7118], ["O", 0.3402, 0.3312, 0.8894], ["O", 0.1387, 0.6376, 0.4506], ["O", 0.4952, 0.1391, 0.8302], ["O", 0.6452, 0.1369, 0.45], ["O", 0.8961, 0.4522, 0.7744], ["O", 0.2859, 0.2517, 0.8043], ["Ga", 0.0108, 0.0929, 0.8271], ["Ga", 0.081, 0.64, 0.7807], ["O", 0.8588, 0.3049, 0.691], ["Y", 0.739, 0.7183, 0.9232], ["O", 0.6474, 0.5898, 0.453], ["Ga", 0.3903, 0.361, 0.5124], ["Ga", 0.5267, 0.0827, 0.7767], ["Ga", 0.1278, 0.0556, 0.7411], ["O", 0.7266, 0.8439, 0.5715], ["Y", 0.9579, 0.4406, 0.9191], ["Y", 0.2315, 0.3657, 0.7533], ["Y", 0.8408, 0.2247, 0.5428], ["Ga", 0.9921, 0.389, 0.8194], ["O", 0.0939, 0.4037, 0.7024], ["O", 0.2642, 0.6962, 0.933], ["O", 0.1271, 0.4832, 0.7961], ["O", 0.4325, 0.7873, 0.8811], ["O", 0.7749, 0.1572, 0.8705], ["O", 0.2403, 0.7104, 0.781], ["Ga", 0.3189, 0.5818, 0.5727], ["O", 0.9159, 0.954, 0.8147], ["Y", 0.9725, 0.8488, 0.7028]]}, "structure_after_r2scan": {"lattice_angstrom": [[11.106, 0.0, 0.0], [0.0, 11.106, 0.0], [0.0, 0.0, 31.895]], "sites_fractional": [["Si", 0.0254, 0.0128, 0.4359], ["Ge", 0.2309, 0.2268, 0.4356], ["Si", 0.0407, 0.5267, 0.4379], ["Ge", 0.2413, 0.7505, 0.4376], ["Si", 0.5315, 0.0408, 0.4396], ["Ge", 0.7408, 0.2546, 0.434], ["Si", 0.5312, 0.5037, 0.4354], ["Ge", 0.7334, 0.7218, 0.4319], ["Si", 0.1258, 0.3773, 0.3938], ["Ge", 0.3855, 0.1274, 0.3932], ["Si", 0.1251, 0.8779, 0.3911], ["Ge", 0.3873, 0.6279, 0.3976], ["Si", 0.6236, 0.3762, 0.3875], ["Ge", 0.8861, 0.1296, 0.395], ["Si", 0.6181, 0.8794, 0.3971], ["Ge", 0.8888, 0.6209, 0.3921], ["Si", 0.0039, 0.2536, 0.349], ["Ge", 0.2523, 0.0022, 0.3487], ["Si", 0.0051, 0.7516, 0.348], ["Ge", 0.2539, 0.5032, 0.3507], ["Si", 0.5016, 0.2501, 0.3469], ["Ge", 0.7499, 0.0023, 0.3514], ["Si", 0.5033, 0.7529, 0.3503], ["Ge", 0.753, 0.5026, 0.3473], ["Si", 0.1223, 0.125, 0.3047], ["Ge", 0.3778, 0.375, 0.3047], ["Si", 0.1223, 0.625, 0.3047], ["Ge", 0.3778, 0.875, 0.3047], ["Si", 0.6223, 0.125, 0.3047], ["Ge", 0.8778, 0.375, 0.3047], ["Si", 0.6223, 0.625, 0.3047], ["Ge", 0.8778, 0.875, 0.3047], ["Si", 0.0027, 0.0, 0.2612], ["Ge", 0.2472, 0.25, 0.2612], ["Si", 0.0027, 0.5, 0.2612], ["Ge", 0.2472, 0.75, 0.2612], ["Si", 0.5027, 0.0, 0.2612], ["Ge", 0.7472, 0.25, 0.2612], ["Si", 0.5027, 0.5, 0.2612], ["Ge", 0.7472, 0.75, 0.2612], ["Si", 0.1223, 0.375, 0.2176], ["Ge", 0.3778, 0.125, 0.2176], ["Si", 0.1223, 0.875, 0.2176], ["Ge", 0.3778, 0.625, 0.2176], ["Si", 0.6223, 0.375, 0.2176], ["Ge", 0.8778, 0.125, 0.2176], ["Si", 0.6223, 0.875, 0.2176], ["Ge", 0.8778, 0.625, 0.2176], ["Si", 0.0027, 0.25, 0.1741], ["Ge", 0.2472, 0.0, 0.1741], ["Si", 0.0027, 0.75, 0.1741], ["Ge", 0.2472, 0.5, 0.1741], ["Si", 0.5027, 0.25, 0.1741], ["Ge", 0.7472, 0.0, 0.1741], ["Si", 0.5027, 0.75, 0.1741], ["Ge", 0.7472, 0.5, 0.1741], ["Si", 0.1223, 0.125, 0.1306], ["Ge", 0.3778, 0.375, 0.1306], ["Si", 0.1223, 0.625, 0.1306], ["Ge", 0.3778, 0.875, 0.1306], ["Si", 0.6223, 0.125, 0.1306], ["Ge", 0.8778, 0.375, 0.1306], ["Si", 0.6223, 0.625, 0.1306], ["Ge", 0.8778, 0.875, 0.1306], ["Si", 0.0019, 0.9998, 0.0861], ["Ge", 0.2482, 0.248, 0.0875], ["Si", 0.0002, 0.5023, 0.0864], ["Ge", 0.2449, 0.7443, 0.0835], ["Si", 0.5039, 0.0021, 0.0897], ["Ge", 0.7424, 0.2514, 0.0853], ["Si", 0.498, 0.5046, 0.0835], ["Ge", 0.7489, 0.7445, 0.0866], ["Si", 0.1141, 0.3635, 0.0444], ["Ge", 0.3892, 0.1282, 0.0459], ["Si", 0.1154, 0.8723, 0.0409], ["Ge", 0.3707, 0.6223, 0.0331], ["Si", 0.6195, 0.3797, 0.0393], ["Ge", 0.869, 0.1172, 0.042], ["Si", 0.6086, 0.8685, 0.0472], ["Ge", 0.8969, 0.6443, 0.041], ["Si", 0.9749, 0.2591, 0.0008], ["Ge", 0.2712, 0.9903, 0.0059], ["Si", 0.9892, 0.8122, 0.9833], ["Ge", 0.2429, 0.4595, 0.9933], ["Si", 0.4787, 0.2668, 0.9988], ["Ge", 0.7377, 0.9786, 0.001], ["Si", 0.4812, 0.7815, 0.9965], ["Ge", 0.778, 0.4945, 0.0019], ["Ga", 0.3749, 0.7485, 0.667], ["O", 0.4555, 0.1974, 0.739], ["O", 0.3775, 0.8792, 0.98], ["O", 0.1443, 0.5715, 0.5922], ["Y", 0.5383, 0.3936, 0.7254], ["Ga", 0.8059, 0.4676, 0.5994], ["O", 0.245, 0.0616, 0.9569], ["O", 0.3917, 0.4615, 0.7736], ["Ga", 0.0019, 0.655, 0.6041], ["O", 0.6687, 0.5487, 0.7331], ["Ga", 0.7294, 0.9979, 0.5864], ["O", 0.6664, 0.6609, 0.8635], ["Ga", 0.0935, 0.6884, 0.911], ["O", 0.7178, 0.7762, 0.7824], ["O", 0.0282, 0.7954, 0.637], ["O", 0.4725, 0.525, 0.9296], ["O", 0.9847, 0.6668, 0.7289], ["O", 0.2815, 0.0525, 0.8741], ["O", 0.3818, 0.7265, 0.568], ["O", 0.9907, 0.4755, 0.4819], ["Ga", 0.3044, 0.8622, 0.5394], ["Y", 0.1761, 0.1916, 0.9106], ["Ga", 0.1948, 0.4502, 0.8811], ["Ga", 0.2863, 0.0822, 0.8183], ["Y", 0.7985, 0.1803, 0.7492], ["O", 0.7793, 0.3039, 0.6063], ["O", 0.0045, 0.2132, 0.9528], ["O", 0.4675, 0.0249, 0.485], ["O", 0.2833, 0.8115, 0.4867], ["O", 0.7839, 0.073, 0.6348], ["O", 0.7783, 0.5298, 0.9461], ["O", 0.7044, 0.0285, 0.9485], ["O", 0.0822, 0.0563, 0.6252], ["O", 0.1089, 0.3285, 0.6155], ["O", 0.1284, 0.0424, 0.7962], ["Y", 0.0938, 0.3892, 0.5472], ["O", 0.5229, 0.2287, 0.9511], ["O", 0.8555, 0.845, 0.8905], ["Ga", 0.6857, 0.9895, 0.6732], ["O", 0.2672, 0.2663, 0.488], ["Y", 0.0242, 0.2235, 0.663], ["O", 0.7518, 0.8541, 0.6953], ["O", 0.6191, 0.9206, 0.8518], ["O", 0.5719, 0.9549, 0.6311], ["O", 0.3616, 0.9779, 0.7786], ["O", 0.1513, 0.9146, 0.5628], ["Ga", 0.3507, 0.6073, 0.8013], ["O", 0.5733, 0.75, 0.9594], ["O", 0.8991, 0.5551, 0.6376], ["O", 0.6622, 0.1356, 0.6989], ["O", 0.9541, 0.0617, 0.7188], ["Ga", 0.4656, 0.3667, 0.9201], ["O", 0.8865, 0.0234, 0.5584], ["O", 0.4169, 0.8095, 0.7194], ["O", 0.3761, 0.4626, 0.6091], ["O", 0.6913, 0.557, 0.5709], ["O", 0.5724, 0.3335, 0.6543], ["Y", 0.2563, 0.8956, 0.9131], ["O", 0.3414, 0.3675, 0.6953], ["O", 0.111, 0.812, 0.8714], ["Y", 0.8117, 0.5371, 0.5071], ["O", 0.7908, 0.7313, 0.4837], ["Ga", 0.4577, 0.3181, 0.6117], ["O", 0.1293, 0.1084, 0.4494], ["O", 0.9341, 0.6723, 0.553], ["O", 0.2542, 0.6465, 0.6702], ["Y", 0.5903, 0.0963, 0.8914], ["O", 0.9665, 0.9461, 0.475], ["Y", 0.8894, 0.8427, 0.526], ["Ga", 0.7183, 0.3004, 0.8442], ["Ga", 0.4982, 0.1035, 0.5341], ["O", 0.6676, 0.0352, 0.7722], ["O", 0.308, 0.8943, 0.641], ["Ga", 0.1493, 0.9028, 0.6229], ["O", 0.1485, 0.8946, 0.7232], ["O", 0.8446, 0.862, 0.9804], ["O", 0.4877, 0.6981, 0.7971], ["Ga", 0.5475, 0.7694, 0.846], ["Y", 0.7628, 0.5937, 0.8056], ["O", 0.2758, 0.4771, 0.5292], ["Y", 0.2084, 0.4692, 0.6527], ["Y", 0.8955, 0.491, 0.7088], ["O", 0.0534, 0.909, 0.9505], ["O", 0.3635, 0.3498, 0.9833], ["O", 0.654, 0.1103, 0.5526], ["O", 0.9414, 0.2281, 0.7975], ["Y", 0.605, 0.7352, 0.7265], ["O", 0.4525, 0.263, 0.5537], ["O", 0.8871, 0.3735, 0.9882], ["O", 0.1662, 0.4311, 0.9433], ["Y", 0.4351, 0.3239, 0.8257], ["Ga", 0.4189, 0.0057, 0.6207], ["Ga", 0.0496, 0.0633, 0.5673], ["O", 0.9441, 0.6885, 0.8152], ["O", 0.5747, 0.3173, 0.8763], ["Y", 0.5873, 0.7143, 0.5913], ["Ga", 0.9617, 0.825, 0.8471], ["Ga", 0.7161, 0.2358, 0.654], ["O", 0.0296, 0.0839, 0.8798], ["O", 0.9864, 0.6869, 0.9552], ["Ga", 0.3807, 0.6358, 0.9045], ["O", 0.4911, 0.4294, 0.4764], ["O", 0.6476, 0.3154, 0.7895], ["Ga", 0.2866, 0.8436, 0.7521], ["Ga", 0.7318, 0.9226, 0.809], ["O", 0.8369, 0.4143, 0.8564], ["O", 0.8986, 0.4191, 0.5536], ["O", 0.3905, 0.1651, 0.6378], ["O", 0.0544, 0.5525, 0.8837], ["Y", 0.9, 0.0158, 0.9233], ["O", 0.0293, 0.2046, 0.5407], ["O", 0.5317, 0.701, 0.6556], ["O", 0.4005, 0.99, 0.5631], ["O", 0.3169, 0.5484, 0.8556], ["O", 0.0753, 0.3331, 0.8675], ["Ga", 0.3525, 0.1998, 0.6933], ["O", 0.7717, 0.3244, 0.4837], ["O", 0.1916, 0.1704, 0.7097], ["O", 0.3265, 0.3255, 0.8881], ["O", 0.1332, 0.6344, 0.4496], ["O", 0.4765, 0.1309, 0.8288], ["O", 0.6417, 0.1328, 0.4499], ["O", 0.884, 0.4609, 0.7754], ["O", 0.2677, 0.2431, 0.8026], ["Ga", 0.9922, 0.0934, 0.8255], ["Ga", 0.0645, 0.6351, 0.7795], ["O", 0.8372, 0.2989, 0.6923], ["Y", 0.737, 0.7137, 0.9249], ["O", 0.6448, 0.5894, 0.451], ["Ga", 0.3812, 0.3629, 0.5108], ["Ga", 0.507, 0.0754, 0.7753], ["Ga", 0.1103, 0.0494, 0.7392], ["O", 0.719, 0.8424, 0.5694], ["Y", 0.9423, 0.4231, 0.919], ["Y", 0.2131, 0.3593, 0.7523], ["Y", 0.8265, 0.2267, 0.5412], ["Ga", 0.9769, 0.3864, 0.8188], ["O", 0.0737, 0.3971, 0.7014], ["O", 0.2465, 0.693, 0.9327], ["O", 0.1132, 0.4798, 0.795], ["O", 0.4178, 0.7836, 0.882], ["O", 0.7583, 0.1511, 0.8667], ["O", 0.2257, 0.7038, 0.7796], ["Ga", 0.3047, 0.5791, 0.5724], ["O", 0.8981, 0.9541, 0.813], ["Y", 0.9552, 0.8417, 0.7011]]}, "definitions": "The barrier for holes is the channel's valence edge less the insulator's, and that for electrons is the insulator's conduction edge less the channel's. By our own rule, the glass's valence edge passes over one filled level for every 20 anions, which in oxides usually puts it 0.2 to 0.7 eV under the highest, and with nitrogen can put it further. Its conduction edge passes over up to as many empty levels that are spread over fewer than ten atoms.", "run_times": ["r²SCAN and HSE06 on the channel's crystal in our DFT code (8 atoms): 40 s on 16 vCPUs (AMD EPYC).", "melt, quench and vibrations of the glass with PET-MAD, 6 runs (110 atoms): 1,584 to 2,793 s each on 4 vCPUs (AMD EPYC).", "r²SCAN relaxation of the glass in our DFT code, 6 runs (110 atoms): 148 to 642 s each on 16 vCPUs (AMD EPYC).", "levels of the glass in our DFT code, once with HSE06 and twice with dielectric-dependent PBE0, 6 runs (110 atoms): 291 to 576 s each on 16 vCPUs (AMD EPYC).", "melt and quench of the insulator on the channel with PET-MAD, 10 runs (234 atoms): 599 to 1,434 s each on 16 vCPUs (AMD EPYC, Intel Xeon).", "r²SCAN relaxation of the stack in our DFT code, 10 runs (234 atoms): 164 to 559 s each on 16 vCPUs (AMD EPYC, Intel Xeon)."]}